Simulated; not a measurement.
{"formula": "YIr2Ga3", "space_group": "Cmcm", "property": "plasma frequency and Fermi velocity", "method": {"name": "r²SCAN", "program": "The DFT code and BoltzTraP2 26.3.1", "known_error": "In our tests on 28 metals, its plasma frequencies missed the measured ones by 13% in the median and were mostly too high, most of all in the magnets Fe and FeSn, at 1.7 and 2.6 times the measured."}, "notes": ["BoltzTraP2 interpolated the bands from 1177 irreducible k-points. The sums over the Fermi surface are at 300 K, without spin–orbit coupling. The plasma frequency is Drude's, unscreened. All electrons are taken to have one mean free path λ, which isn't calculated. Correlations that make electrons heavier are left out."], "structure": {"cell": {"a": 9.236, "b": 7.939, "c": 5.659}, "sites": [["Y", "4c", 0, 0.1401, 0.25], ["Ir", "8e", 0.2748, 0, 0], ["Ga", "4c", 0, 0.517, 0.25], ["Ga", "8g", 0.1629, 0.7779, 0.25]], "relaxed_in": "r²SCAN", "starting_structure": "a calculated one from the Alexandria database"}, "values": {"plasma_frequency_eV": 4.47, "rms_fermi_velocity_1e5_m_per_s": 6.35, "resistivity_times_mean_free_path_1e-16_ohm_m2": 16.4, "lowest_plasma_frequency_eV": 3.97, "highest_plasma_frequency_eV": 5.28, "resistivity_times_mean_free_path_along_best_axis_1e-16_ohm_m2": 12.6, "resistivity_times_mean_free_path_along_worst_axis_1e-16_ohm_m2": 19.6}, "ground_state": {"method": "r²SCAN", "program": "dft", "energy_above_hull_meV_per_atom": 62, "magnetic_order": "none"}, "notes_on_the_results": {"notes": ["The plasma frequency is 5.28 eV along b, 4.06 along a and 3.97 along c, with a root mean square of 4.47. On their own k-mesh, these sums have 0.33 states per eV and atom at the Fermi level.", "The resistivity times λ is 12.6 × 10⁻¹⁶ Ω m² along b, 19.0 along c and 19.6 along a, with a harmonic mean of 16.4."]}, "run_times": {"this_property": ["r²SCAN single point with band energies, 7 runs (12 atoms, 240 k-points): from 12 s (bands at 75 k-points) to 59 s (bands at 1,177 k-points) on 16 vCPUs (Intel Xeon), summing to 3.4 min.", "BoltzTraP2, band interpolation and Boltzmann transport, 4 runs (12 atoms, 6 bands): from 5 s (75 irreducible k-points) to 14 s (1,177 irreducible k-points) on 4 vCPUs (AMD EPYC), summing to 33 s.", "Together these used 57 vCPU-minutes."]}}